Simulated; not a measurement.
{"formula": "Mg2Ga4Sn", "space_group": "P-1", "property": "Bader charges", "method": {"name": "r²SCAN, with Bader's analysis of the density", "program": "our DFT code", "known_error": "In our tests on over 100 crystals, our DFT code's and VASP's mean charges of an element differed by 0.01 e in the median, and by about 0.3 e at most, in perchlorates, where our DFT code's match a calculation with all the electrons."}, "notes": ["Sites are numbered by element in the order of the structure's list, and are given only where an element's atoms differ by 0.05 e or more.", "A Bader charge is not an oxidation state: in a salt it's usually smaller, and in an alloy it also counts how the atoms share the space.", "Our own script averages the atoms' charges, and gives any maximum of the density on a bond between two like atoms of a non-metal or metalloid to those atoms.", "Electrons between the atoms, as in an electride, count as an atom's unless the density has a maximum there.", "The values leave out spin–orbit coupling.", "The remaining notes are on the crystal's structure and ground state.", "r²SCAN puts grey tin, the reference for Sn, about 0.1 eV per atom too far below white tin, the metal (against the real difference in Mehl et al., arXiv:2010.07168). So a metal's formation energy can be about 0.1 eV too high for each Sn atom, as our fit to measured intermetallics also finds, with a wide scatter. That changes its energy above the hull only where elemental Sn is a competing phase."], "structure": {"cell": {"a": 6.461, "b": 6.524, "c": 7.924, "alpha": 110.38, "beta": 96.07, "gamma": 108.73}, "sites": [["Mg", "1a", 0, 0, 0], ["Mg", "1h", 0.5, 0.5, 0.5], ["Mg", "2i", 0.0051, 0.2491, 0.4711], ["Ga", "2i", 0.1519, 0.3645, 0.8769], ["Ga", "2i", 0.183, 0.5034, 0.2298], ["Ga", "2i", 0.2606, 0.9716, 0.3144], ["Ga", "2i", 0.393, 0.1839, 0.6834], ["Sn", "2i", 0.3728, 0.8136, 0.8193]], "relaxed_in": "r²SCAN", "starting_structure": "a calculated one from the Alexandria database"}, "values": {"mean_charges_e": {"Mg": 1.5, "Ga": -0.61, "Sn": -0.57}, "charges_of_unlike_sites_e": {"Ga1": -0.3, "Ga2": -0.9, "Ga3": -0.73, "Ga4": -0.49}, "mean_basin_volumes_Å3": {"Mg": 7.4, "Ga": 24.1, "Sn": 32.5}}, "ground_state": {"method": "r²SCAN", "program": "our DFT code", "energy_above_hull_meV_per_atom": 111, "magnetic_order": "none"}, "notes_on_the_results": {"notes": ["The remaining notes are on the crystal's structure and ground state.", "The crystal's relaxation began in space group P1 with 14 atoms in the primitive cell, and ended within 0.03 Å of the higher symmetry of space group P-1."]}, "run_times": {"this_property": ["Our DFT code, r²SCAN single point with Bader charges (14 atoms, 336 k-points): 80 s on 16 vCPUs (Intel Xeon)."]}}